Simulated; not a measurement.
{"formula": "S2I2O11", "space_group": "Pna2_1", "property": "refractive index and optical absorption", "method": {"name": "r²SCAN+rVV10 by independent particles, moved to HSE06's gap, without excitons, local fields, phonons or spin–orbit coupling", "program": "dft", "known_error": "In our tests on 54 crystals with direct gaps over 1.2 eV, it missed the refractive index measured below the gap by 3% on average, while Abbe numbers were about a quarter too high, and absorption near the edge was often only half the measured."}, "notes": ["If p, d or f levels of I form a band edge, spin–orbit coupling mixes them, which can brighten a weak or forbidden transition, though not one that parity forbids, and can shrink the spread between polarisations.", "Coordinates of k are in the reciprocal axes of the conventional cell.", "The remaining notes are on the crystal's structure and ground state.", "A real form can lie above another if it is made at high pressure or temperature. DFT can also misrank two forms, as r²SCAN puts rutile above anatase, and hcp Co above bcc.", "The gap in r²SCAN+rVV10 is typically 20 to 30% too narrow, by our tests.", "With spin–orbit coupling a gap in r²SCAN+rVV10 is usually too narrow, so it needn't be nearer the real one than the gap without."], "caution": "Some of these results are doubtful; see the notes after them.", "structure": {"cell": {"a": 18.179, "b": 4.514, "c": 10.441}, "sites": [["S", "4a", 0.0981, 0.0293, 0], ["S", "4a", 0.153, 0.0141, 0.2526], ["I", "4a", 0.0474, 0.7747, 0.6901], ["I", "4a", 0.1985, 0.6884, 0.5638], ["O", "4a", 0.0458, 0.1637, 0.6893], ["O", "4a", 0.0497, 0.2613, 0.0537], ["O", "4a", 0.0584, 0.8084, 0.9271], ["O", "4a", 0.0901, 0.1512, 0.3102], ["O", "4a", 0.0915, 0.7134, 0.5231], ["O", "4a", 0.1241, 0.8353, 0.1245], ["O", "4a", 0.154, 0.7239, 0.7314], ["O", "4a", 0.1624, 0.1553, 0.9424], ["O", "4a", 0.1889, 0.7802, 0.3227], ["O", "4a", 0.2047, 0.2366, 0.2009], ["O", "4a", 0.2059, 0.302, 0.5493]], "relaxed_in": "r²SCAN+rVV10", "starting_structure": "a calculated one from the Materials Project"}, "values": {"refractive_index_at_long_wavelengths": 1.89, "electronic_permittivity": 3.59, "refractive_index_at_589_nm": 1.94, "refractive_index_at_589_nm_by_polarisation": {"along a": 2.0, "along b": 1.9, "along c": 1.93}, "birefringence_at_long_wavelengths": 0.091, "birefringence_at_589_nm": 0.106, "abbe_number": 25, "onset_of_direct_absorption_at_1_per_μm_eV": 4.39, "onset_above_band_gap_eV": 0.03, "onset_of_direct_absorption_at_10_per_μm_eV": 4.5, "direct_absorption_at_589_nm_per_μm": 0, "efficiency_of_an_ideal_solar_cell_0.5_μm_thick_by_direct_absorption_percent": 0.0}, "ground_state": {"method": "r²SCAN+rVV10", "program": "dft", "energy_above_hull_meV_per_atom": 8, "magnetic_order": "none"}, "notes_on_the_results": {"notes": ["Every transition is moved up by 0.97 eV, which makes the least direct gap 4.39 eV, as in HSE06. The band gap in HSE06 is 4.36 eV, and without phonons nothing is absorbed between the two.", "The transition across r²SCAN+rVV10's least direct gap, at the zone-boundary point k = (0, 0.5, 0.5), is weak: its Kane energy 2|p|²/m is 0.48 eV, as a mean over polarisations (0.90 along a, 0.01 along b and 0.54 along c). Several states lie at each end, and the Kane energy is summed over those at one end. The first transition at that point whose mean Kane energy is 1 eV or more lies 0.31 eV higher.", "Some polarisation reaches 1 per μm at 4.39 eV, and at 4.54 eV all of them do, a spread of 0.15 eV. By axis, it is first reached at 4.39 eV along a, 4.54 eV along b and 4.39 eV along c.", "Up to 11 eV, the mean ε₂, smoothed by 0.1 eV, has peaks of 2.5 at 5.2 eV, 5.4 at 6.7 eV and 2.6 at 9.5 eV.", "Spin–orbit coupling, which is left out, narrows the least direct gap by 0.10 eV, and may move the onsets by as much.", "The onsets share the error of HSE06's gap. In our tests on crystals other than halides to which it gave 4 to 6 eV, HSE06 missed 14 measured band gaps by 0.4 eV on average, nearly always too narrow, and 28 edges of absorption by as much, either way.", "The remaining notes are on the crystal's structure and ground state.", "The crystal lies 8 meV per atom above another structure of this formula, one from the Materials Project in space group P2_1/c, whose strongest bonds, judged by their lengths, form chains.", "The ground state's band edges weren't searched for again with spin–orbit coupling, so its gap with that may be too wide."]}, "run_times": {"this_property": ["HSE06 single point with band energies (60 atoms, 8 k-points, bands at 5 k-points): 73 s on 32 vCPUs (AMD EPYC).", "r²SCAN+rVV10 single point with independent-particle optics (60 atoms, 20 k-points, 10-point k-mesh for the optics, 405 bands, k·p interpolation between the k-points): 64 s on 16 vCPUs (AMD EPYC).", "r²SCAN+rVV10 single point with independent-particle optics (60 atoms, 20 k-points, 1 k-point for the optics, 94 empty bands): 82 s on 16 vCPUs (AMD EPYC).", "Together these used 78 vCPU-minutes."]}}